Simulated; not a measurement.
{"formula": "Ca5Pd6Ge6", "space_group": "Im-3m", "property": "plasma frequency and Fermi velocity", "method": {"name": "r²SCAN", "program": "The DFT code and BoltzTraP2 26.3.1", "known_error": "In our tests on 28 metals, its plasma frequencies missed the measured ones by 13% in the median and were mostly too high, most of all in the magnets Fe and FeSn, at 1.7 and 2.6 times the measured."}, "notes": ["BoltzTraP2 interpolated the bands from 72 irreducible k-points. The sums over the Fermi surface are at 300 K, without spin–orbit coupling. The plasma frequency is Drude's, unscreened. All electrons are taken to have one mean free path λ, which isn't calculated. Correlations that make electrons heavier are left out."], "values": {"plasma_frequency_eV": 3.93, "rms_fermi_velocity_1e5_m_per_s": 6.33, "resistivity_times_mean_free_path_1e-16_ohm_m2": 21.4}, "structure": {"cell": {"a": 8.776}, "sites": [["Ca", "2a", 0, 0, 0], ["Ca", "8c", 0.25, 0.25, 0.25], ["Pd", "12d", 0.25, 0, 0.5], ["Ge", "12e", 0.3482, 0, 0]], "relaxed_in": "r²SCAN", "starting_structure": "a measured one from the Crystallography Open Database"}, "ground_state": {"method": "r²SCAN", "program": "dft", "energy_above_hull_meV_per_atom": 0, "magnetic_order": "none"}, "notes_on_the_results": {"notes": ["On their own k-mesh, these sums have 0.29 states per eV and atom at the Fermi level."]}, "run_times": {"this_property": ["r²SCAN single point with band energies (17 atoms, 6×6×6 k-mesh, bands at 16 k-points): 21 s on 4 vCPUs (AMD EPYC).", "r²SCAN single point with band energies, 4 runs (17 atoms, 6×6×6 k-mesh): from 11 s (bands at 35 k-points) to 32 s (bands at 320 k-points) on 16 vCPUs (AMD EPYC), summing to 89 s.", "BoltzTraP2, band interpolation and Boltzmann transport, 3 runs (17 atoms, 3 bands): from 4 s (72 irreducible k-points) to 6 s (35 irreducible k-points) on 4 vCPUs (AMD EPYC), summing to 16 s.", "Together these used 26 vCPU-minutes."]}}